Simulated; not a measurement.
{"property": "adsorption energy", "adsorbate": "hexyne", "adsorbate_name": "3-hexyne", "adsorbate_formula": "C6H10", "surface": "bare W(110)", "series": ["Adsorption of hexyne on the close-packed faces of bare metals, changing the metal", "Adsorption of hexyne on the metals, nitrides and oxides that meet in selective deposition, changing the surface"], "definition": "The energy of the slab with one adsorbate, less those of the relaxed clean slab and the free adsorbate, so that a negative one means binding. It has no zero-point, thermal or spin–orbit term.", "method": "Plane-wave PAW DFT, with a dipole correction and Gaussian smearing of 0.2 eV, extrapolated to none. r²SCAN+rVV10 relaxed the slabs at a cutoff of 570 eV with a Γ-centred 3×3 mesh. rev-vdW-DF2 and vdW-DF2 each relaxed the lowest structure and its references again, with no search of its own (so a looser form may be lower in it) and with the slab scaled to its own lattice, at 510 eV (570 for vdW-DF2). The free adsorbate is in a box, at Γ with 0.01 eV of smearing, relaxed from a conformer that the learned potential OrbMol chose. The DFT code's cutoffs are the middle of a smooth edge, and its single points have its search for lower electronic states. The slab's runs have no spin.", "slab": "The slab was cut from the bulk crystal, with 4 atomic layers. The lowest 2 are held at the bulk's places. Its cell has 64 W, and one adsorbate on one side, which is 0.88 per nm².", "search": "The learned potential PET-MAD with D3 and another learned potential proposed poses from 240 starts and 48 further moves. DFT took a few steps in 8 trials, and went on to relax 2. The search was for the whole molecule, and didn't look for its reactions, whose products may lie much lower. Starts were put in contact, so a barrier may lie between the gas and a structure here.", "known_errors": "Against 16 measured energies of NH₃ and small organic molecules on Cu, Ag, Au and Pt, r²SCAN+rVV10 failed our check. It missed them by 0.22 eV on average (31% of their mean), always binding too strongly, and changes between like cases by 0.22 eV (42%). The other methods' errors in the energies were 11% in rev-vdW-DF2, 34% in vdW-DF2 and 55% in RPBE (4 cases). Against the RPA on its own structures, on Cu, Ru, Mo and TiN, r²SCAN+rVV10 bound molecules more strongly by 0.42 eV on average (44%, in 38 cases), and atoms and radicals by 0.45 eV (12%, in 17). rev-vdW-DF2 did so by 21% and 13%. In 70 random cases, two searches that were at least as thorough as this one differed by over 0.05 eV in five (by up to 1.2 eV, or about 50%), and in a sixth only one of them found a minimum with the molecule whole. So a lower structure is missed in a few per cent or more. In 25 cases, 1.3 to 2 times the area moved the energy by 0.02 eV on average (1%), and 0.19 at most. On ten metallic faces two more held layers moved CO's and O's energies by 0.06 eV on average (2%), and by 0.13 at most.", "adsorption_energy_eV": {"r²SCAN+rVV10": -5.03, "rev-vdW-DF2": -4.52, "vdW-DF2": -3.0}, "agreement": "The 3 functionals agree on the sign. They span 2.03 eV, or 40% of r²SCAN+rVV10's value.", "log10_of_the_desorption_rate_per_s": {"about": "Only an estimate, which takes the binding energy for the barrier. Its prefactor of 1e16 per second is assumed, and could be off by two or three powers of ten. Each 0.1 eV of error in the energy is about another, and r²SCAN+rVV10 mostly binds too strongly, so the true rate is probably higher, and may lie outside the range. A reaction may come first.", "150 °C": {"r²SCAN+rVV10": -44, "range_over_the_functionals": [-44, -20]}, "300 °C": {"r²SCAN+rVV10": -28, "range_over_the_functionals": [-28, -10]}}, "in_r²SCAN+rVV10": {"geometry": {"about": "A bond here is a distance within 0.4 Å of the sum of two covalent radii, or 0.3 Å with H.", "binding": "2 of its C are each bonded to 3 W of the surface.", "bonds_to_the_surface": {"adsorbate C (which had bonds to 2 C) to surface W": {"ang": [2.14, 2.14, 2.31, 2.31, 2.31, 2.32], "bond_index_ICOBI": [0.57, 0.57, 0.31, 0.31, 0.31, 0.31]}}, "height_of_its_lowest_C_over_the_outermost_W_ang": 1.54, "its_most_changed_bonds_free_and_adsorbed_ang": {"C–C": [[1.205, 1.419], [1.453, 1.515], [1.453, 1.515], [1.532, 1.522]], "C–H": [[1.095, 1.119], [1.095, 1.119], [1.09, 1.093], [1.09, 1.093]]}, "largest_move_in_the_slab_but_for_H_ang": {"W": 0.06}, "shortest_distance_to_its_periodic_images_ang": 5.84}, "parts_of_the_energy_eV": {"straining_the_slab": 0.11, "straining_the_adsorbate": 3.38, "between_its_periodic_images_without_the_slab": 0.01, "joining_the_two_in_those_shapes": -8.53}, "rVV10's_term_within_the_whole_eV": -0.68, "bader_charges_e": {"net_on_the_adsorbate's_atoms": -1.23, "at_its_closest_bonds_before_and_after": {"adsorbate C (which had bonds to 2 C)": [-0.21, -0.69], "surface W": [-0.06, 0.32]}}, "dipole_of_the_free_adsorbate_debye": 0.13, "work_function_clean_and_covered_eV": [4.99, 4.08], "d_band_centre_of_the_clean_site_from_the_fermi_level_eV": {"W": 0.0}, "other_relaxed_structures": [{"binding": "2 of its C are each bonded to 3 W of the surface.", "closest_bonds": ["adsorbate C (which had bonds to 2 C) to surface W, 2.14 Å", "adsorbate C (which had bonds to 2 C) to surface W, 2.16 Å"], "energy_from_the_same_zero_eV": -4.94}], "structure": {"about": "In Å, from the slab's nearest atom, with z along the outward normal.", "cell_ang": [[10.951, 0.0, 0.0], [-3.65, 10.325, 0.0], [0.0, 0.0, 31.0]], "adsorbate": ["C 3.77 -1.16 3.59", "C 3.17 -2.23 2.69", "C 2.41 -1.71 1.49", "C 1.26 -0.89 1.49", "C 0.50 -0.36 2.69", "C -0.10 -1.43 3.59", "H 4.38 -0.46 3.01", "H 4.41 -1.61 4.35", "H 2.99 -0.59 4.09", "H 2.54 -2.94 3.24", "H 4.02 -2.87 2.32", "H 1.13 0.34 3.24", "H -0.35 0.28 2.32", "H -0.70 -2.13 3.01", "H -0.73 -0.98 4.36", "H 0.68 -2.01 4.10"], "nearest_atoms_of_the_slab": ["W 0.00 0.00 0.00", "W 3.67 -2.59 0.00", "W 0.91 -2.62 -0.01", "W 2.76 0.02 -0.01", "W 5.50 -0.01 -0.06", "W -1.83 -2.59 -0.06", "W 4.57 -5.17 -0.07", "W -0.90 2.58 -0.07", "W 6.40 -2.58 -0.07", "W -2.73 -0.01 -0.07", "W 1.83 -1.30 -2.20", "W 1.83 2.59 -0.06", "W 1.84 -5.18 -0.06"]}}, "as_the_other_functionals_relaxed_it": {"rev-vdW-DF2": {"lattice_longer_by_percent": 0.3, "bond_from_its_C_to_W_ang": 2.15}, "vdW-DF2": {"lattice_longer_by_percent": 2.7, "bond_from_its_C_to_W_ang": 2.23}}, "orbital_levels_from_the_vacuum_eV": {"about": "An empty level within 1.2 eV of the vacuum is left out.", "r²SCAN+rVV10": {"free_adsorbate": {"highest_filled": -6.05}}}, "runs_below": "They are those on the slab with its adsorbate, and any that ran out of memory. The references' had like inputs, and are left out with their warnings. The first steps were stopped after six on purpose, which the DFT code can call a failure.", "run_times": ["run in the DFT code that needed more memory, 2 runs: 30 to 150 s each on 8 vCPUs (AMD EPYC).", "relaxations with a learned potential, and not DFT (80 atoms): 12 s on one shared H100.", "search for poses with the learned potential PET-MAD-S 1.6.0 and D3 (80 atoms): 930 s on 16 vCPUs (AMD EPYC).", "r²SCAN+rVV10 first steps from several poses in the DFT code, 2 runs (80 atoms): 2,367 to 2,418 s each on 8 vCPUs (AMD EPYC).", "r²SCAN+rVV10 relaxation (80 atoms): 212 s on 8 vCPUs (AMD EPYC).", "r²SCAN+rVV10 single point, 2 runs (80 atoms): 257 to 536 s each on 16 vCPUs (AMD EPYC).", "rev-vdW-DF2 relaxation (80 atoms): 617 s on 8 vCPUs (AMD EPYC).", "rev-vdW-DF2 single point (80 atoms): 85 s on 16 vCPUs (AMD EPYC).", "vdW-DF2 relaxation (80 atoms): 516 s on 16 vCPUs (AMD EPYC).", "vdW-DF2 single point (80 atoms): 103 s on 16 vCPUs (AMD EPYC)."]}